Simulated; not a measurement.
{"formula": "Li3PrBi2", "space_group": "P-3m1", "property": "Seebeck coefficient against doping and temperature", "of": {"carriers": "holes"}, "method": {"name": "Boltzmann equation at a constant relaxation time, on HSE06's bands without spin–orbit coupling, as our own script fitted them to its levels and r²SCAN's", "program": "Our DFT code and BoltzTraP2 26.3.1", "known_error": "In our tests on five undoped semimetals at 300 K, it had the wrong sign in two, and missed the measured coefficients by 8 to 79 μV/K, while it gave another, Fe₂VAl, a false gap of about 1 eV. In later tests with our DFT code on ScAs and WSi₂, whose bands overlap by over 1 eV, it had the right signs, and missed their small coefficients by up to 7 μV/K. Our only test on a doped crystal whose bands overlap by over 0.1 eV in r²SCAN was Cu₃SbSe₄, which is really a semiconductor, and there it missed measured coefficients by up to 370 μV/K. Those tests were with spin–orbit coupling."}, "notes": ["BoltzTraP2 interpolated the bands from 394 k-points that symmetry leaves distinct, and misses further points near the edges by about 2 meV.", "Each mass is that of one parabolic band with as many holes and the same conductivity or Seebeck coefficient. Those are of the holes alone, and count the undoped crystal's own among them.", "The values without an axis are for grains of all orientations side by side.", "While one sign of carrier conducts, the coefficient depends on how the relaxation time changes with energy, and not on its length. The second set of values has scattering in proportion to the density of states, which in doped crystals missed measurements by more, nearly always falling short, and sometimes had the wrong sign. Among undoped semimetals it had the measured sign in CoSi, NbP, NbAs, TaAs and ScAs, but on r²SCAN's bands not in Fe₂VAl.", "Doping only moves the Fermi level in the static crystal's bands, which is crude at 10²¹ per cm³. Phonon drag and polarons are left out, and whether the crystal can be so doped or so heated isn't calculated.", "The remaining notes are on the crystal's structure and ground state.", "Pr is calculated as trivalent, with its 4f electrons held in the core, so their moment and levels are left out. Its PAW file is pslibrary's, regenerated with an added f projector that was set by agreement with VASP.", "The ground state's values with spin–orbit coupling are our DFT code's without it, plus the changes that VASP finds in r²SCAN, since our DFT code can't add it with our PAW files that hold 4f electrons in the core."], "caution": "Some of these results are doubtful; see the notes after them.", "structure": {"cell": {"a": 4.703, "c": 7.523}, "sites": [["Li", "1a", 0, 0, 0], ["Li", "2d", "1/3", "2/3", 0.1453], ["Pr", "1b", 0, 0, 0.5], ["Bi", "2d", "1/3", "2/3", 0.7555]], "relaxed_in": "r²SCAN", "starting_structure": "a measured one from the Crystallography Open Database"}, "values": {"net_doping_per_cm3": [1e+18, 1e+19, 1e+20, 1e+21], "seebeck_coefficient_microvolt_per_K": {"300 K": [-4, 36, 44, null], "600 K": [-4, 17, 84, null], "900 K": [-1, 11, 91, null]}, "seebeck_coefficient_with_scattering_by_density_of_states_microvolt_per_K": {"300 K": [70, 72, 20, null], "600 K": [72, 72, 37, null], "900 K": [66, 66, 49, null]}, "seebeck_coefficient_by_axis_microvolt_per_K": {"a": {"300 K": [-133, -83, 60, null], "600 K": [-126, -101, 109, null], "900 K": [-102, -86, 87, null]}, "c": {"300 K": [83, 90, 39, null], "600 K": [95, 98, 72, null], "900 K": [100, 101, 94, null]}}, "conductivity_over_relaxation_time_1e18_per_ohm_m_s": {"300 K": [3.1, 3.3, 13, null], "600 K": [6.3, 6.4, 13, null], "900 K": [11, 11, 14, null]}, "conductivity_over_relaxation_time_by_axis_1e18_per_ohm_m_s": {"a": {"300 K": [1.9, 1.5, 5.2, null], "600 K": [4.2, 3.9, 5.9, null], "900 K": [7.9, 7.7, 8.5, null]}, "c": {"300 K": [5.5, 6.7, 28, null], "600 K": [11, 11, 26, null], "900 K": [16, 16, 26, null]}}, "undoped_seebeck_coefficient_microvolt_per_K": {"300 K": -9, "600 K": -6, "900 K": -2}, "undoped_seebeck_coefficient_with_scattering_by_density_of_states_microvolt_per_K": {"300 K": 69, "600 K": 72, "900 K": 66}, "undoped_seebeck_coefficient_by_axis_microvolt_per_K": {"a": {"300 K": -137, "600 K": -129, "900 K": -104}, "c": {"300 K": 81, "600 K": 94, "900 K": 100}}, "undoped_conductivity_over_relaxation_time_1e18_per_ohm_m_s": {"300 K": 3.1, "600 K": 6.3, "900 K": 11}, "undoped_conductivity_over_relaxation_time_by_axis_1e18_per_ohm_m_s": {"a": {"300 K": 1.9, "600 K": 4.3, "900 K": 7.9}, "c": {"300 K": 5.4, "600 K": 10, "900 K": 16}}, "undoped_carriers_of_each_sign_per_cm3": {"300 K": 1.2e+19, "600 K": 2.8e+19, "900 K": 5.2e+19}, "fermi_level_below_the_valence_band_top_eV": {"300 K": [0.05, 0.06, 0.22, null], "600 K": [0.07, 0.08, 0.21, null], "900 K": [0.1, 0.11, 0.2, null]}, "conductivity_mass_in_electron_masses": {"300 K": [0.18, 0.18, 0.22, null], "600 K": [0.2, 0.21, 0.23, null], "900 K": [0.23, 0.23, 0.24, null]}, "seebeck_mass_in_electron_masses": {"300 K": [0.31, 0.31, 0.32, null], "600 K": [0.33, 0.33, 0.36, null], "900 K": [0.37, 0.37, 0.41, null]}, "highest_power_factor_over_relaxation_time_1e10_W_per_m_K2_s": {"300 K": 4.4, "600 K": 16, "900 K": 33}, "doping_at_that_power_factor_per_cm3": {"300 K": 4e+20, "600 K": 5e+20, "900 K": 7e+20}, "seebeck_coefficient_at_that_power_factor_microvolt_per_K": {"300 K": 35, "600 K": 56, "900 K": 74}, "with_a_coefficient_of_at_least_100_microvolt_per_K": {"highest_power_factor_over_relaxation_time_1e10_W_per_m_K2_s": {"900 K": 25}, "doping_at_that_power_factor_per_cm3": {"900 K": 2e+20}, "seebeck_coefficient_at_that_power_factor_microvolt_per_K": {"900 K": 100}}, "overlap_of_these_bands_eV": 0.04}, "ground_state": {"method": "r²SCAN", "program": "our DFT code", "energy_above_hull_meV_per_atom": 0, "magnetic_order_without_4f_moments": "none"}, "notes_on_the_results": {"notes": ["The bands are r²SCAN's, corrected by a fit to HSE06's own levels at 60 k-points. Near the edges the fit misses a point that is left out of it by about 1 meV, on average.", "The bands have an overlap of 0.04 eV, against an overlap of 0.10 eV in r²SCAN. A narrow gap or an overlap can change much with the method, and these results with it. The 4f electrons of Pr are held in the core. That leaves out their moments, which would scatter the carriers, and their levels, which may lie in the gap and trap them.", "Within 0.3 eV of their top, the valence bands have maxima at Γ (one valley).", "These bands leave out spin–orbit coupling, which our DFT code can't give with the PAW files that we made to hold 4f in the core. It would change the coefficient wherever it splits or moves a band's edge. In VASP's r²SCAN, the bands have an overlap of 0.58 eV with it, and an overlap of 0.08 eV without.", "If the real crystal has a gap, even HSE06 may leave it too narrow or closed, since the structure was relaxed without one, which can move the bonds that set it.", "The undoped crystal's own electrons and holes change the coefficient by 10 μV/K or more up to 10¹⁹ per cm³ at 300 K, up to 10¹⁹ at 600 K and up to 10²⁰ at 900 K, and the second set's often at heavier doping and lower temperature too. Those values, of which some even have their sign reversed, hang on the overlap, and on giving electrons and holes the same relaxation time.", "The undoped values hang on the overlap, and the coefficient above all on the assumption that electrons and holes have the same relaxation time. At 300, 600 and 900 K the two sets disagree even in its sign, so the bands alone don't settle it.", "A null Seebeck coefficient at one doping is where the Fermi level would lie over 0.5 eV beyond the overlap, which wasn't calculated.", "The highest power factor is sought among the dopings of 10¹⁷ to 10²¹ per cm³ that give the coefficient the carriers' own sign, and leave the Fermi level within 0.5 eV of the overlap. At 900 K it is still rising at one of those limits. At 300, 600 and 900 K its coefficient is under 100 μV/K in size, so the carriers' own conduction of heat would leave a poor thermoelectric.", "The remaining notes are on the crystal's structure and ground state.", "The ground state's bands, in r²SCAN, touch or overlap only slightly, and that functional can close a real gap."]}, "run_times": {"this_property": ["Our DFT code, r²SCAN single point with band energies, 4 runs (6 atoms, 450 k-points): from 11 s (bands at 12 k-points) to 17 s (bands at 175 k-points) on 4 vCPUs (AMD EPYC), summing to 54 s.", "Our DFT code, r²SCAN single point with band energies (6 atoms, 450 k-points, bands at 250 k-points): 8 s on 16 vCPUs (AMD EPYC).", "Gaussian-process model of a hybrid's correction to the bands, 3 runs: 1 to 2 s each on 4 vCPUs (AMD EPYC), summing to 5 s.", "Our DFT code, HSE06 single point with band energies, 2 runs (6 atoms, 75 k-points, light settings): 98 s (bands at 20 k-points) and 2.3 min (bands at 28 k-points) on 16 vCPUs (AMD EPYC).", "BoltzTraP2, band interpolation and Boltzmann transport (6 atoms, 6 bands, 394 irreducible k-points): 30 s on 4 vCPUs (AMD EPYC).", "BoltzTraP2, band interpolation and search for valleys (6 atoms, 6 bands, 394 irreducible k-points): 27 s on 4 vCPUs (AMD EPYC).", "Together these used 73 vCPU-minutes."]}}